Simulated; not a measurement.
{"formula": "In2Te2Se", "space_group": "I4_1md", "property": "Bader charges", "method": {"name": "r²SCAN+rVV10, with Bader's analysis of the density", "program": "our DFT code", "known_error": "In our tests on over 100 crystals, our DFT code's and VASP's mean charges of an element differed by 0.01 e in the median, and by about 0.3 e at most, in perchlorates, where our DFT code's match a calculation with all the electrons."}, "notes": ["A Bader charge is not an oxidation state: in a salt it's usually smaller, and in an alloy it also counts how the atoms share the space.", "Our own script averages the atoms' charges, and gives any maximum of the density on a bond between two like atoms of a non-metal or metalloid to those atoms.", "The values leave out spin–orbit coupling.", "The remaining notes are on the crystal's structure and ground state.", "The gap in r²SCAN+rVV10 is typically 20 to 30% too narrow, by our tests.", "With spin–orbit coupling a gap in r²SCAN+rVV10 is usually too narrow, so it needn't be nearer the real one than the gap without."], "values": {"mean_charges_e": {"In": 0.91, "Te": -0.53, "Se": -0.75}, "mean_basin_volumes_Å3": {"In": 23.9, "Te": 45.9, "Se": 48.0}}, "structure": {"cell": {"a": 7.917, "c": 12.769}, "sites": [["In", "8b", 0, 0.2413, 0], ["Te", "8b", 0, 0.2371, 0.2191], ["Se", "4a", 0, 0, 0.6315]], "relaxed_in": "r²SCAN+rVV10", "starting_structure": "a calculated one from the Alexandria database"}, "ground_state": {"method": "r²SCAN+rVV10", "program": "our DFT code", "energy_above_hull_meV_per_atom": 83, "magnetic_order": "none"}, "notes_on_the_results": {"notes": ["The basins leave out 6% of the cell, where the density is under 0.001 electrons per bohr³."]}, "run_times": {"this_property": ["Our DFT code, r²SCAN+rVV10 single point with Bader charges (10 atoms, 5×5×5 k-mesh): 38 s on 4 vCPUs (AMD EPYC)."]}}